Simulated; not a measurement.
{"formula": "Hf2MnAg", "space_group": "P4/mmm", "property": "Bader charges", "method": {"name": "r²SCAN, with Bader's analysis of the density", "program": "our DFT code", "known_error": "In our tests on over 100 crystals, our DFT code's and VASP's mean charges of an element differed by 0.01 e in the median, and by about 0.3 e at most, in perchlorates, where our DFT code's match a calculation with all the electrons."}, "notes": ["A Bader charge is not an oxidation state: in a salt it's usually smaller, and in an alloy it also counts how the atoms share the space.", "Our own script averages the atoms' charges, and gives any maximum of the density on a bond between two like atoms of a non-metal or metalloid to those atoms.", "Electrons between the atoms, as in an electride, count as an atom's unless the density has a maximum there.", "The values leave out spin–orbit coupling."], "values": {"mean_charges_e": {"Hf": 1.18, "Mn": -1.32, "Ag": -1.05}, "mean_basin_volumes_Å3": {"Hf": 15.3, "Mn": 17.5, "Ag": 22.4}}, "structure": {"cell": {"a": 3.149, "c": 7.113}, "sites": [["Hf", "2g", 0, 0, 0.2149], ["Mn", "1c", 0.5, 0.5, 0], ["Ag", "1d", 0.5, 0.5, 0.5]], "relaxed_in": "r²SCAN", "starting_structure": "a calculated one from the Alexandria database"}, "ground_state": {"method": "r²SCAN", "program": "our DFT code", "energy_above_hull_meV_per_atom": 110, "magnetic_order": "none"}, "run_times": {"this_property": ["Our DFT code, r²SCAN single point with Bader charges (4 atoms, 2,904 k-points): 31 s on 4 vCPUs (AMD EPYC)."]}}